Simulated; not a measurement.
{"series": "Ions by the loss of X from Zr(MeCp)X, in the gas", "what_changes": "the ligand X", "about": "These values are gathered from the members' own records, and the series may have further members that aren't given here. A pair of members is compared in the methods that have both. The methods disagree on it if two put it in opposite orders, each by more than any stated margin, and it's otherwise too close to tell if one is within that margin. Signs are counted likewise. A percentage is null where the mean size is within the margin. Agreement between methods doesn't show that they're right.", "quantities": [{"quantity": "the threshold at 0 K of dissociative attachment, with the electron on what is lost, in eV", "methods_and_checks": ["A threshold is the least energy that an electron has to bring for the parts at rest, with no barrier or resonance calculated, and a negative one means that the step gives out energy. Single points in PySCF, in a triple-zeta basis with diffuse functions (quadruple zeta for CCSD(T)), on ωB97X-D3(BJ) structures, with a shared spin–orbit shift and, unless the value is vertical, zero-point energy. A member may never have been made. Each ion has the lowest form that any start reached. Other isomers weren't searched for, and may lie lower. Thresholds of attachment aren't checked against measurements."], "members": [{"member": "e⁻ + Zr(MeCp)2 → Zr(MeCp) + MeCp⁻ (X = MeCp, methylcyclopentadienyl)", "note": "The methods disagree on the spin of Zr(MeCp): the doublet is lower in B2GP-PLYP-D3(BJ), by up to 0.07 eV. The relaxed Zr(MeCp) is taken as the quartet in every method. In B2GP-PLYP-D3(BJ), Zr(MeCp) slid away from the electronic state that it started in.", "ωB97M-V": 3.28, "PBE0-D3(BJ)": 3.11, "r²SCAN-D4": 3.0, "B2GP-PLYP-D3(BJ)": 3.52}, {"member": "e⁻ + Zr(MeCp)Me → Zr(MeCp) + CH3⁻ (X = Me)", "note": "The methods disagree on the spin of Zr(MeCp): the doublet is lower in B2GP-PLYP-D3(BJ), by up to 0.07 eV. The relaxed Zr(MeCp) is taken as the quartet in every method. In B2GP-PLYP-D3(BJ), Zr(MeCp) slid away from the electronic state that it started in.", "ωB97M-V": 3.09, "PBE0-D3(BJ)": 3.03, "r²SCAN-D4": 2.99, "B2GP-PLYP-D3(BJ)": 3.35, "CCSD(T)": 3.12}, {"member": "e⁻ + Zr(MeCp)(OMe) → Zr(MeCp) + OCH3⁻ (X = OMe, methoxo)", "note": "The methods disagree on the spin of Zr(MeCp): the doublet is lower in B2GP-PLYP-D3(BJ), by up to 0.07 eV. The relaxed Zr(MeCp) is taken as the quartet in every method. In B2GP-PLYP-D3(BJ), Zr(MeCp) slid away from the electronic state that it started in.", "ωB97M-V": 3.72, "PBE0-D3(BJ)": 3.57, "r²SCAN-D4": 3.59, "B2GP-PLYP-D3(BJ)": 4.03, "CCSD(T)": 3.85}], "agreement": {"margin": 0.05, "all methods": {"on_each_member's_sign": {"agree": 3, "disagree": 0}, "on_each_pair's_order": {"agree": 2, "disagree": 0, "too_close_to_tell": 1}}, "PBE0-D3(BJ) against ωB97M-V": {"on_each_member's_sign": {"agree": 3, "disagree": 0}, "on_each_pair's_order": {"agree": 3, "disagree": 0}, "mean_difference": -0.127, "mean_absolute_difference_as_percent_of_the_mean_size": 3.8, "mean_absolute_difference_in_changes_between_members_as_percent_of_their_mean_size": 17.5}, "r²SCAN-D4 against ωB97M-V": {"on_each_member's_sign": {"agree": 3, "disagree": 0}, "on_each_pair's_order": {"agree": 2, "disagree": 0, "too_close_to_tell": 1}, "mean_difference": -0.17, "mean_absolute_difference_as_percent_of_the_mean_size": 5.1, "mean_absolute_difference_in_changes_between_members_as_percent_of_their_mean_size": 28.6}, "B2GP-PLYP-D3(BJ) against ωB97M-V": {"on_each_member's_sign": {"agree": 3, "disagree": 0}, "on_each_pair's_order": {"agree": 3, "disagree": 0}, "mean_difference": 0.27, "mean_absolute_difference_as_percent_of_the_mean_size": 8.0, "mean_absolute_difference_in_changes_between_members_as_percent_of_their_mean_size": 11.1}, "CCSD(T) against ωB97M-V": {"on_each_member's_sign": {"agree": 2, "disagree": 0}, "on_each_pair's_order": {"agree": 1, "disagree": 0}, "mean_difference": 0.08, "mean_absolute_difference_as_percent_of_the_mean_size": 2.3, "mean_absolute_difference_in_changes_between_members_as_percent_of_their_mean_size": 15.9}}}, {"quantity": "the threshold at 0 K of dissociative ionisation, in eV", "methods_and_checks": ["A threshold is the least energy that an electron has to bring for the parts at rest, with no barrier or resonance calculated, and a negative one means that the step gives out energy. Single points in PySCF, in a triple-zeta basis with diffuse functions (quadruple zeta for CCSD(T)), on ωB97X-D3(BJ) structures, with a shared spin–orbit shift and, unless the value is vertical, zero-point energy. A member may never have been made. Each ion has the lowest form that any start reached. Other isomers weren't searched for, and may lie lower. The check that follows covers only the members that are marked as within it. On 16 measured thresholds of dissociative ionisation (of halomethanes, three hydrides and three carbonyls), ωB97M-V is off by a mean of 0.25 eV (2.1%), which passes the limit of 3% that was set beforehand, as do its trends."], "members": [{"member": "e⁻ + Zr(MeCp)2 → Zr(MeCp)⁺ + MeCp + 2 e⁻ (X = MeCp, methylcyclopentadienyl)", "ωB97M-V": 10.12, "PBE0-D3(BJ)": 10.01, "r²SCAN-D4": 9.87, "B2GP-PLYP-D3(BJ)": 10.28}, {"member": "e⁻ + Zr(MeCp)Me → Zr(MeCp)⁺ + CH3 + 2 e⁻ (X = Me)", "ωB97M-V": 8.38, "PBE0-D3(BJ)": 8.31, "r²SCAN-D4": 8.22, "B2GP-PLYP-D3(BJ)": 8.4, "CCSD(T)": 8.5}, {"member": "e⁻ + Zr(MeCp)(OMe) → Zr(MeCp)⁺ + OCH3 + 2 e⁻ (X = OMe, methoxo)", "ωB97M-V": 10.42, "PBE0-D3(BJ)": 10.3, "r²SCAN-D4": 10.34, "B2GP-PLYP-D3(BJ)": 10.63, "CCSD(T)": 10.72}], "agreement": {"margin": 0.05, "all methods": {"on_each_member's_sign": {"agree": 3, "disagree": 0}, "on_each_pair's_order": {"agree": 3, "disagree": 0}}, "PBE0-D3(BJ) against ωB97M-V": {"on_each_member's_sign": {"agree": 3, "disagree": 0}, "on_each_pair's_order": {"agree": 3, "disagree": 0}, "mean_difference": -0.1, "mean_absolute_difference_as_percent_of_the_mean_size": 1.0, "mean_absolute_difference_in_changes_between_members_as_percent_of_their_mean_size": 2.5}, "r²SCAN-D4 against ωB97M-V": {"on_each_member's_sign": {"agree": 3, "disagree": 0}, "on_each_pair's_order": {"agree": 3, "disagree": 0}, "mean_difference": -0.163, "mean_absolute_difference_as_percent_of_the_mean_size": 1.7, "mean_absolute_difference_in_changes_between_members_as_percent_of_their_mean_size": 8.3}, "B2GP-PLYP-D3(BJ) against ωB97M-V": {"on_each_member's_sign": {"agree": 3, "disagree": 0}, "on_each_pair's_order": {"agree": 3, "disagree": 0}, "mean_difference": 0.13, "mean_absolute_difference_as_percent_of_the_mean_size": 1.3, "mean_absolute_difference_in_changes_between_members_as_percent_of_their_mean_size": 9.3}, "CCSD(T) against ωB97M-V": {"on_each_member's_sign": {"agree": 2, "disagree": 0}, "on_each_pair's_order": {"agree": 1, "disagree": 0}, "mean_difference": 0.21, "mean_absolute_difference_as_percent_of_the_mean_size": 2.2, "mean_absolute_difference_in_changes_between_members_as_percent_of_their_mean_size": 8.8}}}, {"quantity": "the threshold at 0 K of dissociative attachment, with the electron on what remains, in eV", "methods_and_checks": ["A threshold is the least energy that an electron has to bring for the parts at rest, with no barrier or resonance calculated, and a negative one means that the step gives out energy. Single points in PySCF, in a triple-zeta basis with diffuse functions (quadruple zeta for CCSD(T)), on ωB97X-D3(BJ) structures, with a shared spin–orbit shift and, unless the value is vertical, zero-point energy. A member may never have been made. Each ion has the lowest form that any start reached. Other isomers weren't searched for, and may lie lower. Thresholds of attachment aren't checked against measurements."], "members": [{"member": "e⁻ + Zr(MeCp)2 → Zr(MeCp)⁻ + MeCp (X = MeCp, methylcyclopentadienyl)", "note": "In ωB97M-V, Zr(MeCp)⁻ is a mixture of spins (⟨S²⟩ is 2.19, against 2.00 for a pure triplet), and no energy is corrected for that.", "ωB97M-V": 4.23, "PBE0-D3(BJ)": 4.04, "r²SCAN-D4": 3.86, "B2GP-PLYP-D3(BJ)": 4.39}, {"member": "e⁻ + Zr(MeCp)Me → Zr(MeCp)⁻ + CH3 (X = Me)", "note": "In ωB97M-V, Zr(MeCp)⁻ is a mixture of spins (⟨S²⟩ is 2.19, against 2.00 for a pure triplet), and no energy is corrected for that.", "ωB97M-V": 2.49, "PBE0-D3(BJ)": 2.34, "r²SCAN-D4": 2.21, "B2GP-PLYP-D3(BJ)": 2.51, "CCSD(T)": 2.28}, {"member": "e⁻ + Zr(MeCp)(OMe) → Zr(MeCp)⁻ + OCH3 (X = OMe, methoxo)", "note": "In ωB97M-V, Zr(MeCp)⁻ is a mixture of spins (⟨S²⟩ is 2.19, against 2.00 for a pure triplet), and no energy is corrected for that.", "ωB97M-V": 4.53, "PBE0-D3(BJ)": 4.33, "r²SCAN-D4": 4.33, "B2GP-PLYP-D3(BJ)": 4.73, "CCSD(T)": 4.5}], "agreement": {"margin": 0.05, "all methods": {"on_each_member's_sign": {"agree": 3, "disagree": 0}, "on_each_pair's_order": {"agree": 3, "disagree": 0}}, "PBE0-D3(BJ) against ωB97M-V": {"on_each_member's_sign": {"agree": 3, "disagree": 0}, "on_each_pair's_order": {"agree": 3, "disagree": 0}, "mean_difference": -0.18, "mean_absolute_difference_as_percent_of_the_mean_size": 4.8, "mean_absolute_difference_in_changes_between_members_as_percent_of_their_mean_size": 2.5}, "r²SCAN-D4 against ωB97M-V": {"on_each_member's_sign": {"agree": 3, "disagree": 0}, "on_each_pair's_order": {"agree": 3, "disagree": 0}, "mean_difference": -0.283, "mean_absolute_difference_as_percent_of_the_mean_size": 7.6, "mean_absolute_difference_in_changes_between_members_as_percent_of_their_mean_size": 8.3}, "B2GP-PLYP-D3(BJ) against ωB97M-V": {"on_each_member's_sign": {"agree": 3, "disagree": 0}, "on_each_pair's_order": {"agree": 3, "disagree": 0}, "mean_difference": 0.127, "mean_absolute_difference_as_percent_of_the_mean_size": 3.4, "mean_absolute_difference_in_changes_between_members_as_percent_of_their_mean_size": 8.8}, "CCSD(T) against ωB97M-V": {"on_each_member's_sign": {"agree": 2, "disagree": 0}, "on_each_pair's_order": {"agree": 1, "disagree": 0}, "mean_difference": -0.12, "mean_absolute_difference_as_percent_of_the_mean_size": 3.4, "mean_absolute_difference_in_changes_between_members_as_percent_of_their_mean_size": 8.8}}}]}